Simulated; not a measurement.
{"formula": "TiIr", "space_group": "Amm2", "property": "optical response and colour of a metal", "method": {"name": "r²SCAN", "program": "dft", "known_error": "In our tests on 21 metals, its reflectance near 633 nm missed the measured one by 4 percentage points in the median, but by 19 to 28 in copper, TiN and AuAl₂, and in an earlier test by 38 in VN."}, "notes": ["The spectrum is that of independent particles, without local fields or spin–orbit coupling. The free electrons' damping isn't calculated, but taken as 0.1 eV. The transitions between bands are smeared by 0.1 eV, and their lifetimes, which would smooth peaks and dips, are left out.", "A reflectance is a flat surface's at normal incidence, and the colour is that of its mirror reflection in daylight. They and ε are means over polarisations. The film is free-standing and has that mean ε, and the sunlight is AM1.5G. The sphere is far smaller than the wavelength, and a value for a range is a mean over photon energy. The dip is the lowest clear local minimum from 390 to 750 nm, and its place is only rough.", "The lowest plasmon is taken as the first energy at which ε₁ rises through zero with an ε₂ under 2, or under 5 if that zero is sharp. The strongest peak of energy loss can lie far higher. Over 8 eV ε₁ often grazes zero, so the plasmon can be many eV wide, and another zero could have counted. Its energy hasn't been tested against measurement."], "caution": "The crystal's structure or ground state is in some doubt; see the notes after the results.", "structure": {"cell": {"a": 2.904, "b": 13.363, "c": 4.621}, "sites": [["Ti", "2a", 0, 0, 0], ["Ti", "4d", 0, 0.1623, 0.4233], ["Ir", "2b", 0.5, 0, 0.5352], ["Ir", "4e", 0.5, 0.1728, 0.9205]], "relaxed_in": "r²SCAN", "starting_structure": "a calculated one from the Alexandria database"}, "values": {"unscreened_plasma_energy_of_free_electrons_eV": 3.87, "least_unscreened_plasma_energy_over_polarisations_eV": 3.33, "polarisation_of_plasmon_and_onset": "along a", "lowest_plasmon_eV": 12.85, "interband_onset_eV": null, "reflectance_percent": {"450 nm": 53, "550 nm": 54, "633 nm": 54, "650 nm": 55}, "permittivity_at_633_nm": {"ε1": 7.6, "ε2": 26}, "dip_in_reflectance": {"wavelength_nm": 500, "reflectance_percent": 52}, "interband_ε2": {"0.5 eV": 52, "0.75 eV": 45, "1 eV": 32, "1.25 eV": 27, "1.5 eV": 32, "2 eV": 25, "3 eV": 25, "5 eV": 14}, "colour_CIELAB": {"L*": 78, "a*": 1, "b*": 0, "C*": 1}, "sunlight_absorbed_by_an_opaque_piece_percent": 43, "daylight_through_a_10_nm_film_percent": 17, "width_of_hyperbolic_range_eV": 0.0, "absorption_of_a_small_sphere_in_water_um2_per_um3": {"400 to 700 nm": 8.9, "700 to 1350 nm": 3.9}, "mean_interband_ε2_from_800_to_2500_nm": 36}, "ground_state": {"method": "r²SCAN", "program": "dft", "energy_above_hull_meV_per_atom": 33, "magnetic_order": "none"}, "notes_on_the_results": {"notes": ["The free electrons' plasma energy is 3.87 eV (4.3 along a, 3.3 along b and 4.0 along c). The plasmon is given for light polarised along a, where the crystal conducts best. That polarisation's ε₁ first rises through zero at 0.87 eV, but with an ε₂ of 25 that is too damped to count as a plasmon. The lowest zero that is sharp, or has little loss, is the plasmon at 12.85 eV.", "For light polarised along a, the ε₂ of the transitions between bands is already over 1 at 0.3 eV, the lowest energy that is looked at, so no onset is given. A clear window, in which it stays under 1 just above the plasmon, is looked for only where the plasmon lies under 5 eV.", "The absorption of a small sphere of it in water has no strong, clear peak between 0.5 and 5 eV, but rises to 37 μm² per μm³ by 5 eV. The sphere's plasmon needs ε₁ near −3.5 and a small ε₂.", "From 3.13 eV to 3.86 eV, ε₁ is negative for one polarisation and positive for another, and that is the widest of several such stretches. But to count as hyperbolic it has to be larger in size than ε₂ in both, and no such range is 0.05 eV wide. Within that stretch it comes nearest at 3.38 eV, where ε is −4.8 + 26i along a, 2.5 + 24i along b and 4.5 + 25i along c.", "The remaining notes are on the crystal's structure and ground state.", "The crystal lies 33 meV per atom above another structure of this formula, one from OQMD in space group Cmmm.", "Another structure of this formula, a measured one (COD 1523519) in space group P4/mmm, lies 9 meV per atom below the crystal."]}, "run_times": {"this_property": ["r²SCAN single point with independent-particle optics (6 atoms, 640 k-points, 160-point k-mesh for the optics, 104 bands, k·p interpolation between the k-points): 95 s on 4 vCPUs (Intel Xeon)."]}}